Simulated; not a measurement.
{"series": "Ions by the loss of X from SiPhX3, in the gas", "what_changes": "the ligand X", "about": "These values are gathered from the members' own records, and the series may have further members that aren't given here. A pair of members is compared in the methods that have both. The methods disagree on it if two put it in opposite orders, each by more than any stated margin, and it's otherwise too close to tell if one is within that margin. Signs are counted likewise. A percentage is null where the mean size is within the margin. Agreement between methods doesn't show that they're right.", "quantities": [{"quantity": "the threshold at 0 K of dissociative attachment, with the electron on what is lost, in eV", "methods_and_checks": ["A threshold is the least energy that an electron has to bring for the parts at rest, with no barrier or resonance calculated, and a negative one means that the step gives out energy. Single points in PySCF, in a triple-zeta basis with diffuse functions (quadruple zeta for CCSD(T)), on ωB97X-D3(BJ) structures, with a shared spin–orbit shift and, unless the value is vertical, zero-point energy. A member may never have been made. Each ion has the lowest form that any start reached. Other isomers weren't searched for, and may lie lower. Thresholds of attachment aren't checked against measurements."], "members": [{"member": "e⁻ + SiH3Ph → SiH2Ph + H⁻ (X = H)", "ωB97M-V": 3.1, "PBE0-D3(BJ)": 3.03, "r²SCAN-D4": 2.93, "B2GP-PLYP-D3(BJ)": 3.27, "CCSD(T)": 3.12}, {"member": "e⁻ + SiPhF3 → SiPhF2 + F⁻ (X = F)", "ωB97M-V": 3.69, "PBE0-D3(BJ)": 3.5, "r²SCAN-D4": 3.54, "B2GP-PLYP-D3(BJ)": 3.59, "CCSD(T)": 3.72}, {"member": "e⁻ + SiPhCl3 → SiPhCl2 + Cl⁻ (X = Cl)", "ωB97M-V": 1.23, "PBE0-D3(BJ)": 1.1, "r²SCAN-D4": 1.03, "B2GP-PLYP-D3(BJ)": 1.17, "CCSD(T)": 1.22}, {"member": "e⁻ + SiPh(OMe)3 → SiPh(OMe)2 + OCH3⁻ (X = OMe, methoxo)", "ωB97M-V": 3.83, "PBE0-D3(BJ)": 3.56, "r²SCAN-D4": 3.5, "B2GP-PLYP-D3(BJ)": 3.75}], "agreement": {"margin": 0.05, "all methods": {"on_each_member's_sign": {"agree": 4, "disagree": 0}, "on_each_pair's_order": {"agree": 5, "disagree": 0, "too_close_to_tell": 1}}, "PBE0-D3(BJ) against ωB97M-V": {"on_each_member's_sign": {"agree": 4, "disagree": 0}, "on_each_pair's_order": {"agree": 6, "disagree": 0}, "mean_difference": -0.165, "mean_absolute_difference_as_percent_of_the_mean_size": 5.6, "mean_absolute_difference_in_changes_between_members_as_percent_of_their_mean_size": 7.9}, "r²SCAN-D4 against ωB97M-V": {"on_each_member's_sign": {"agree": 4, "disagree": 0}, "on_each_pair's_order": {"agree": 5, "disagree": 0, "too_close_to_tell": 1}, "mean_difference": -0.212, "mean_absolute_difference_as_percent_of_the_mean_size": 7.2, "mean_absolute_difference_in_changes_between_members_as_percent_of_their_mean_size": 6.8}, "B2GP-PLYP-D3(BJ) against ωB97M-V": {"on_each_member's_sign": {"agree": 4, "disagree": 0}, "on_each_pair's_order": {"agree": 6, "disagree": 0}, "mean_difference": -0.0175, "mean_absolute_difference_as_percent_of_the_mean_size": 3.5, "mean_absolute_difference_in_changes_between_members_as_percent_of_their_mean_size": 9.9}, "CCSD(T) against ωB97M-V": {"on_each_member's_sign": {"agree": 3, "disagree": 0}, "on_each_pair's_order": {"agree": 3, "disagree": 0}, "mean_difference": 0.0133, "mean_absolute_difference_as_percent_of_the_mean_size": 0.7, "mean_absolute_difference_in_changes_between_members_as_percent_of_their_mean_size": 1.6}}}, {"quantity": "the threshold at 0 K of dissociative ionisation, in eV", "methods_and_checks": ["A threshold is the least energy that an electron has to bring for the parts at rest, with no barrier or resonance calculated, and a negative one means that the step gives out energy. Single points in PySCF, in a triple-zeta basis with diffuse functions (quadruple zeta for CCSD(T)), on ωB97X-D3(BJ) structures, with a shared spin–orbit shift and, unless the value is vertical, zero-point energy. A member may never have been made. Each ion has the lowest form that any start reached. Other isomers weren't searched for, and may lie lower. The check that follows covers only the members that are marked as within it. On 16 measured thresholds of dissociative ionisation (of halomethanes, three hydrides and three carbonyls), ωB97M-V is off by a mean of 0.25 eV (2.1%), which passes the limit of 3% that was set beforehand, as do its trends."], "members": [{"member": "e⁻ + SiH3Ph → SiH2Ph⁺ + H + 2 e⁻ (X = H)", "ωB97M-V": 10.53, "PBE0-D3(BJ)": 10.45, "r²SCAN-D4": 10.51, "B2GP-PLYP-D3(BJ)": 10.43, "CCSD(T)": 10.64}, {"member": "e⁻ + SiPhF3 → SiPhF2⁺ + F + 2 e⁻ (X = F)", "ωB97M-V": 13.99, "PBE0-D3(BJ)": 13.85, "r²SCAN-D4": 13.98, "B2GP-PLYP-D3(BJ)": 13.97, "CCSD(T)": 14.15}, {"member": "e⁻ + SiPhCl3 → SiPhCl2⁺ + Cl + 2 e⁻ (X = Cl)", "ωB97M-V": 11.51, "PBE0-D3(BJ)": 11.46, "r²SCAN-D4": 11.47, "B2GP-PLYP-D3(BJ)": 11.41, "CCSD(T)": 11.55}, {"member": "e⁻ + SiPh(OMe)3 → SiPh(OMe)2⁺ + OCH3 + 2 e⁻ (X = OMe, methoxo)", "ωB97M-V": 10.84, "PBE0-D3(BJ)": 10.67, "r²SCAN-D4": 10.67, "B2GP-PLYP-D3(BJ)": 10.84}], "agreement": {"margin": 0.05, "all methods": {"on_each_member's_sign": {"agree": 4, "disagree": 0}, "on_each_pair's_order": {"agree": 6, "disagree": 0}}, "PBE0-D3(BJ) against ωB97M-V": {"on_each_member's_sign": {"agree": 4, "disagree": 0}, "on_each_pair's_order": {"agree": 6, "disagree": 0}, "mean_difference": -0.11, "mean_absolute_difference_as_percent_of_the_mean_size": 0.9, "mean_absolute_difference_in_changes_between_members_as_percent_of_their_mean_size": 3.8}, "r²SCAN-D4 against ωB97M-V": {"on_each_member's_sign": {"agree": 4, "disagree": 0}, "on_each_pair's_order": {"agree": 6, "disagree": 0}, "mean_difference": -0.06, "mean_absolute_difference_as_percent_of_the_mean_size": 0.5, "mean_absolute_difference_in_changes_between_members_as_percent_of_their_mean_size": 4.5}, "B2GP-PLYP-D3(BJ) against ωB97M-V": {"on_each_member's_sign": {"agree": 4, "disagree": 0}, "on_each_pair's_order": {"agree": 6, "disagree": 0}, "mean_difference": -0.055, "mean_absolute_difference_as_percent_of_the_mean_size": 0.5, "mean_absolute_difference_in_changes_between_members_as_percent_of_their_mean_size": 3.4}, "CCSD(T) against ωB97M-V": {"on_each_member's_sign": {"agree": 3, "disagree": 0}, "on_each_pair's_order": {"agree": 3, "disagree": 0}, "mean_difference": 0.103, "mean_absolute_difference_as_percent_of_the_mean_size": 0.9, "mean_absolute_difference_in_changes_between_members_as_percent_of_their_mean_size": 3.5}}}, {"quantity": "the threshold at 0 K of dissociative attachment, with the electron on what remains, in eV", "methods_and_checks": ["A threshold is the least energy that an electron has to bring for the parts at rest, with no barrier or resonance calculated, and a negative one means that the step gives out energy. Single points in PySCF, in a triple-zeta basis with diffuse functions (quadruple zeta for CCSD(T)), on ωB97X-D3(BJ) structures, with a shared spin–orbit shift and, unless the value is vertical, zero-point energy. A member may never have been made. Each ion has the lowest form that any start reached. Other isomers weren't searched for, and may lie lower. Thresholds of attachment aren't checked against measurements."], "members": [{"member": "e⁻ + SiH3Ph → SiH2Ph⁻ + H (X = H)", "ωB97M-V": 2.32, "PBE0-D3(BJ)": 2.22, "r²SCAN-D4": 2.23, "B2GP-PLYP-D3(BJ)": 2.37, "CCSD(T)": 2.33}, {"member": "e⁻ + SiPhF3 → SiPhF2⁻ + F (X = F)", "ωB97M-V": 5.03, "PBE0-D3(BJ)": 4.99, "r²SCAN-D4": 5.18, "B2GP-PLYP-D3(BJ)": 5.15, "CCSD(T)": 5.15}, {"member": "e⁻ + SiPhCl3 → SiPhCl2⁻ + Cl (X = Cl)", "ωB97M-V": 2.36, "PBE0-D3(BJ)": 2.41, "r²SCAN-D4": 2.48, "B2GP-PLYP-D3(BJ)": 2.39, "CCSD(T)": 2.35}, {"member": "e⁻ + SiPh(OMe)3 → SiPh(OMe)2⁻ + OCH3 (X = OMe, methoxo)", "ωB97M-V": 3.72, "PBE0-D3(BJ)": 3.6, "r²SCAN-D4": 3.6, "B2GP-PLYP-D3(BJ)": 3.88}], "agreement": {"margin": 0.05, "all methods": {"on_each_member's_sign": {"agree": 4, "disagree": 0}, "on_each_pair's_order": {"agree": 5, "disagree": 0, "too_close_to_tell": 1}}, "PBE0-D3(BJ) against ωB97M-V": {"on_each_member's_sign": {"agree": 4, "disagree": 0}, "on_each_pair's_order": {"agree": 5, "disagree": 0, "too_close_to_tell": 1}, "mean_difference": -0.0525, "mean_absolute_difference_as_percent_of_the_mean_size": 2.3, "mean_absolute_difference_in_changes_between_members_as_percent_of_their_mean_size": 6.0}, "r²SCAN-D4 against ωB97M-V": {"on_each_member's_sign": {"agree": 4, "disagree": 0}, "on_each_pair's_order": {"agree": 5, "disagree": 0, "too_close_to_tell": 1}, "mean_difference": 0.015, "mean_absolute_difference_as_percent_of_the_mean_size": 3.6, "mean_absolute_difference_in_changes_between_members_as_percent_of_their_mean_size": 10.7}, "B2GP-PLYP-D3(BJ) against ωB97M-V": {"on_each_member's_sign": {"agree": 4, "disagree": 0}, "on_each_pair's_order": {"agree": 5, "disagree": 0, "too_close_to_tell": 1}, "mean_difference": 0.09, "mean_absolute_difference_as_percent_of_the_mean_size": 2.7, "mean_absolute_difference_in_changes_between_members_as_percent_of_their_mean_size": 4.8}, "CCSD(T) against ωB97M-V": {"on_each_member's_sign": {"agree": 3, "disagree": 0}, "on_each_pair's_order": {"agree": 2, "disagree": 0, "too_close_to_tell": 1}, "mean_difference": 0.04, "mean_absolute_difference_as_percent_of_the_mean_size": 1.4, "mean_absolute_difference_in_changes_between_members_as_percent_of_their_mean_size": 4.8}}}]}